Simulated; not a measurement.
{"formula": "CaInGa2", "space_group": "P4/mmm", "property": "electric field gradients and quadrupole couplings", "method": {"name": "r²SCAN", "program": "dft", "known_error": "In our tests on 74 crystals, 83 quadrupole couplings of various elements lay typically 10% from the measured ones, and within 25% four times in five, though small ones can be far off."}, "notes": ["The gradients are for atoms at rest. Vzz is the tensor's principal value of largest size. A coupling is the size of eQVzz/h, for the isotope's tabulated quadrupole moment Q (Stone, IAEA, INDC(NDS)-0833, 2021).", "Spin–orbit coupling is left out, which can move the gradients at and beside In. In our tests it moved some heavy elements' by next to nothing, and Bi's in Bi₂Se₃ by over half."], "caution": "Some of these results are doubtful; see the notes after them.", "structure": {"cell": {"a": 4.493, "c": 4.318}, "sites": [["Ca", "1a", 0, 0, 0], ["In", "1c", 0.5, 0.5, 0], ["Ga", "2e", 0, 0.5, 0.5]], "relaxed_in": "r²SCAN", "starting_structure": "a calculated one from the Alexandria database"}, "values": {"sites": {"Ca": {"Vzz_1e21_V_per_m2": -0.55, "asymmetry": 0.0, "isotope": "43Ca", "quadrupole_coupling_size_MHz": 0.54, "highest_NQR_line_MHz": 0.116}, "In": {"Vzz_1e21_V_per_m2": 5.34, "asymmetry": 0.0, "isotope": "115In", "quadrupole_coupling_size_MHz": 99.7, "highest_NQR_line_MHz": 16.6}, "Ga": {"Vzz_1e21_V_per_m2": 4.3, "asymmetry": 0.37, "Vzz_axis": "at right angles to c", "isotope": "69Ga", "quadrupole_coupling_size_MHz": 17.8, "highest_NQR_line_MHz": 9.09}}}, "ground_state": {"method": "r²SCAN", "program": "dft", "energy_above_hull_meV_per_atom": 169, "magnetic_order": "none"}, "notes_on_the_results": {"notes": ["By Löwdin's projections, Ga's p orbital along the axis of Vzz holds 0.57 electrons, and the two across it 0.71 each on average. These counts move charge from anions to cations, so they compare only between sites with like neighbours, and to about 0.03 electron. In our tests an imbalance of under 0.2 electron followed the gradient poorly.", "At Ca and In, a coarser mesh of k-points may change the gradient by up to a quarter, or by 0.04 × 10²¹ V/m² where it is small."]}, "run_times": {"this_property": ["r²SCAN single point with electric field gradients (4 atoms, 11,492 k-points): 26 s on 16 vCPUs (Intel Xeon).", "r²SCAN single point with electric field gradients (4 atoms, 4,212 k-points): 37 s on 4 vCPUs (Intel Xeon).", "r²SCAN single point (4 atoms, 2,420 k-points): 34 s on 4 vCPUs (Intel Xeon).", "Together these used 12 vCPU-minutes."]}}